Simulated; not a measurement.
{"material": "amorphous SiO₂/largely crystalline HfO₂ with an oxide layer of 75% Ge and 25% Sr", "family": "dipole layers between amorphous silica and largely crystalline hafnia", "design": {"dopant": "Ge", "codopant": "Sr", "share": 25}, "added_cations_1e14_per_cm2": {"Ge": 5.44, "Sr": 1.81}, "method": "Learned potentials made this structure. NEP89 quenched the two films, and PET-MAD relaxed them, and then, with every mass set to 25 u, melted the middle of the stack at 5000 K, held it at 3200 K for 4.5 ps, cooled it to 1400 K in 9 ps and then to 100 K, and relaxed it. r²SCAN at 500 eV (PAW, Γ point, dipole correction) then relaxed it for up to 12 steps, towards 0.12 eV/Å. Atoms tagged 0 stayed where the potentials put them, and those tagged 2 moved as one body. The undoped stacks' and crystalline oxides' values were calculated beforehand in the DFT code, with the same PAW files. A threshold shift is the vacuum step of a blank, which is the same stack with a layer of HfO₂, less this stack's.", "check_against_measurements": "This method missed its check: for six elements, differences between mean shifts were 0.32 V off, where 0.25 was allowed and predicting no change gives 0.44. That supports a large change's direction, and not its size. The other quantities are unchecked. No measured shift was compared for Ge. Measured with Sr alone, in other stacks: the most negative of five caps of unknown dose (Kirsch et al., Applied Physics Letters, 2008), whose shifts were 0.25 to 0.6 V in size (Sivasubramani et al., VLSI Symposium 2007).", "limits": "There is no silicon channel, gate metal or fixed charge, and the layer was put at the interface by hand. The potentials have no explicit long-range electrostatics. PET-MAD's energies favour large dipoles more than r²SCAN's do, so it probably exaggerates differences between layers. The slab's free faces can set its gap. The melt's height is fixed by an assumed volume for each oxide, which the added thickness mostly repeats.", "note": "This is one small glass. Its step scatters from glass to glass by 0.6 to 1.2 V, depending on the layer, so only the mean of many is a prediction. A state's shares are as the DFT code divides it among the atoms, and another division would give other shares.", "zero_of_the_shifts": "The blank only adds HfO₂ to HfO₂, which should shift nothing, yet its vacuum step lies 0.26 ± 0.05 V from that of the stack with no layer, for an unknown cause. So the zero of these shifts is unsure by about that much, and those from the blank were mostly more negative than the measured ones.", "threshold_shift_of_all_cells_V": {"mean": -0.5, "standard_error": 0.07, "cells": 128, "mean_from_the_stack_with_no_layer": -0.235}, "r2SCAN": {"vacuum_step_hafnia_less_silica_eV": -0.618, "slab_gap_eV": 3.606, "highest_filled_state_shares": {"Si": 0.0, "O": 0.94, "Hf": 0.06, "Ge": 0.0, "Sr": 0.0}, "lowest_empty_state_shares": {"Si": 0.02, "O": 0.6, "Hf": 0.11, "Ge": 0.25, "Sr": 0.02}, "threshold_shift_V": -0.233, "largest_force_left_eV_per_angstrom": 0.535, "dopants": {"Ge": {"effective_coordination_number": 4.08, "oxygen_bond_angstrom": 1.781, "share_of_its_oxygens_on_Si": 0.05, "share_of_its_oxygens_on_Hf": 0.74}, "Sr": {"effective_coordination_number": 4.98, "oxygen_bond_angstrom": 2.53, "share_of_its_oxygens_on_Si": 0.3, "share_of_its_oxygens_on_Hf": 0.7}}, "Si_O_Si_bridges": 48, "oxygens_on_one_Si": 1, "O_O_bonds": 0}, "structure_from_the_learned_potentials": {"cell_angstrom": [10.5, 10.5, 29.0], "elements": "Si O Si O O O O O O Si O O O O Si Si O Si O Si O O O O Si O Si Si O O Si O O Si Si Si O O O Si O Si O O O Si Si Si Si O O O O O O O O O O O Si Si O O Si O O Si O O O O O O O Hf Hf O O Hf O O O Hf O O Hf O Hf O O Hf O Hf O O Hf Hf O O Hf O O Hf O O O O Hf Hf Hf O O O O O Hf O Hf O O O O O O O O Hf Hf O O O Hf Hf Hf O O O O O O Hf Hf O O Ge Ge Sr O O O O Ge Sr O O O O O O O Ge Ge O Ge O", "tags": "0001010000110101000111100111100111110110010100100001100100011101111000111121211111212121212121111122121121212222111221222221121112212212122212221111111111111111111111", "positions_angstrom": [[9.522, 5.212, 6.358], [1.116, 10.161, 7.568], [8.882, 2.516, 6.351], [1.446, 9.854, 11.639], [2.77, 6.05, 5.525], [8.078, 2.964, 12.334], [8.828, 3.955, 5.574], [6.67, 3.954, 8.924], [2.35, 8.626, 5.643], [1.227, 9.735, 5.978], [0.325, 7.502, 12.366], [8.952, 5.54, 12.394], [7.623, 1.512, 6.084], [4.571, 8.305, 10.001], [9.323, 7.994, 6.297], [3.361, 4.433, 9.103], [2.025, 3.406, 5.263], [4.542, 7.228, 8.808], [2.175, 1.933, 7.313], [2.608, 0.383, 11.12], [8.554, 1.188, 10.469], [0.747, 1.876, 9.457], [2.291, 1.91, 11.536], [5.944, 7.46, 7.99], [6.15, 8.318, 6.61], [3.996, 10.282, 11.699], [9.326, 7.075, 11.907], [10.237, 8.031, 9.351], [2.755, 0.299, 9.492], [8.635, 5.38, 7.725], [1.447, 2.0, 5.856], [7.332, 9.401, 10.423], [6.129, 2.072, 10.835], [7.14, 9.214, 12.026], [9.189, 4.03, 11.719], [1.291, 2.868, 10.661], [1.71, 0.561, 5.135], [4.252, 3.122, 9.405], [5.713, 8.515, 12.373], [3.375, 7.465, 6.094], [9.518, 6.581, 5.515], [7.48, 1.624, 11.603], [7.717, 8.217, 6.19], [4.232, 5.765, 9.467], [3.365, 7.484, 7.719], [2.111, 4.739, 6.239], [1.512, 8.226, 11.523], [8.258, 4.146, 8.7], [6.875, 0.624, 7.25], [3.033, 4.495, 7.534], [9.944, 7.774, 7.803], [4.68, 5.915, 16.019], [0.178, 3.412, 11.715], [5.924, 9.937, 6.702], [8.842, 2.826, 7.949], [9.88, 9.57, 9.726], [4.935, 7.755, 5.638], [0.576, 4.932, 6.737], [10.242, 9.147, 5.609], [1.239, 7.806, 9.947], [8.459, 10.297, 9.645], [5.776, 2.666, 9.353], [5.98, 1.523, 8.242], [9.253, 7.113, 10.288], [4.323, 8.694, 11.541], [8.895, 4.287, 10.156], [8.238, 8.119, 12.566], [1.67, 0.915, 8.466], [10.326, 1.927, 5.979], [8.086, 10.448, 8.095], [2.039, 4.177, 10.026], [3.018, 7.821, 12.009], [8.409, 1.165, 20.231], [2.78, 1.68, 17.932], [1.41, 4.674, 23.86], [1.345, 10.373, 18.677], [8.415, 6.119, 22.33], [1.636, 3.468, 15.954], [9.229, 9.176, 19.972], [10.306, 7.523, 19.756], [10.236, 5.904, 18.495], [3.154, 9.674, 18.092], [6.658, 2.283, 21.854], [10.128, 2.535, 19.698], [1.403, 2.23, 23.797], [8.326, 6.495, 20.057], [3.159, 3.526, 23.436], [5.152, 3.543, 19.278], [6.66, 3.533, 23.441], [1.259, 3.69, 19.461], [4.913, 9.924, 23.857], [3.125, 2.788, 19.601], [10.157, 7.526, 21.839], [3.209, 7.634, 19.731], [6.931, 9.01, 18.631], [1.488, 8.855, 19.91], [8.497, 10.277, 18.59], [5.184, 10.074, 18.627], [6.663, 10.253, 22.043], [8.416, 9.931, 23.854], [6.67, 2.357, 19.796], [3.163, 4.997, 22.045], [1.543, 6.384, 20.274], [6.382, 7.361, 19.704], [10.159, 10.252, 22.033], [4.859, 1.136, 20.098], [3.158, 2.276, 21.849], [10.264, 1.405, 15.025], [4.913, 0.867, 22.334], [10.163, 8.78, 23.423], [1.411, 0.864, 22.322], [10.152, 2.28, 21.843], [4.983, 10.409, 16.57], [10.182, 1.063, 18.342], [4.83, 8.878, 20.226], [8.411, 2.238, 23.806], [4.913, 6.115, 22.333], [7.107, 3.961, 16.753], [3.164, 8.778, 23.427], [6.673, 7.531, 21.848], [3.166, 7.524, 21.844], [3.165, 10.249, 22.036], [4.907, 4.676, 23.865], [1.296, 10.231, 16.582], [3.278, 8.44, 15.533], [1.412, 7.483, 23.792], [4.812, 7.859, 18.049], [1.348, 5.025, 17.641], [8.397, 5.145, 18.077], [8.422, 7.487, 23.805], [6.662, 5.004, 22.051], [0.8, 6.187, 16.038], [8.411, 0.871, 22.328], [1.412, 6.11, 22.326], [5.233, 4.531, 17.419], [4.906, 2.233, 23.81], [8.349, 3.611, 19.493], [4.918, 7.484, 23.803], [8.412, 4.681, 23.861], [10.162, 4.998, 22.04], [4.742, 6.269, 20.256], [6.668, 8.781, 23.433], [10.158, 3.527, 23.432], [1.414, 9.924, 23.847], [8.596, 10.438, 16.508], [3.046, 2.407, 16.297], [10.135, 7.446, 16.337], [7.584, 5.37, 14.703], [10.236, 8.505, 17.795], [6.752, 1.069, 18.267], [10.13, 8.704, 15.043], [7.242, 0.297, 12.591], [3.839, 7.264, 16.715], [6.7, 1.465, 15.863], [3.215, 4.218, 17.986], [3.001, 1.02, 15.202], [9.997, 3.67, 17.325], [9.413, 3.959, 14.563], [6.533, 5.86, 18.321], [1.516, 1.243, 20.184], [8.597, 6.562, 16.453], [3.241, 10.069, 16.225], [10.343, 3.07, 15.655], [4.674, 2.998, 16.094], [10.196, 10.312, 15.796], [2.552, 6.774, 17.866]]}, "structure_after_r2SCAN": {"cell_angstrom": [10.5, 10.5, 29.0], "elements": "Si O Si O O O O O O Si O O O O Si Si O Si O Si O O O O Si O Si Si O O Si O O Si Si Si O O O Si O Si O O O Si Si Si Si O O O O O O O O O O O Si Si O O Si O O Si O O O O O O O Hf Hf O O Hf O O O Hf O O Hf O Hf O O Hf O Hf O O Hf Hf O O Hf O O Hf O O O O Hf Hf Hf O O O O O Hf O Hf O O O O O O O O Hf Hf O O O Hf Hf Hf O O O O O O Hf Hf O O Ge Ge Sr O O O O Ge Sr O O O O O O O Ge Ge O Ge O", "tags": "0001010000110101000111100111100111110110010100100001100100011101111000111121211111212121212121111122121121212222111221222221121112212212122212221111111111111111111111", "positions_angstrom": [[9.522, 5.212, 6.358], [1.116, 10.161, 7.568], [8.882, 2.516, 6.351], [1.466, 9.849, 11.659], [2.77, 6.05, 5.525], [8.001, 2.958, 12.364], [8.828, 3.955, 5.574], [6.67, 3.954, 8.924], [2.35, 8.626, 5.643], [1.227, 9.735, 5.978], [0.324, 7.433, 12.26], [8.698, 5.7, 12.149], [7.623, 1.512, 6.084], [4.59, 8.315, 9.989], [9.323, 7.994, 6.297], [3.363, 4.435, 9.1], [2.025, 3.406, 5.263], [4.542, 7.228, 8.808], [2.175, 1.933, 7.313], [2.612, 0.39, 11.118], [8.562, 1.228, 10.449], [0.739, 1.871, 9.422], [2.302, 1.925, 11.491], [5.944, 7.46, 7.99], [6.15, 8.318, 6.61], [4.01, 10.29, 11.68], [9.292, 7.149, 11.794], [10.283, 8.121, 9.316], [2.75, 0.289, 9.487], [8.635, 5.38, 7.725], [1.447, 2.0, 5.856], [7.347, 9.45, 10.399], [6.105, 2.065, 10.808], [7.144, 9.277, 11.996], [9.215, 4.08, 11.914], [1.281, 2.871, 10.616], [1.71, 0.561, 5.135], [4.249, 3.125, 9.383], [5.736, 8.53, 12.348], [3.375, 7.465, 6.094], [9.518, 6.581, 5.515], [7.475, 1.667, 11.558], [7.717, 8.217, 6.19], [4.232, 5.77, 9.465], [3.365, 7.484, 7.719], [2.111, 4.739, 6.239], [1.529, 8.222, 11.505], [8.258, 4.146, 8.7], [6.875, 0.624, 7.25], [3.033, 4.495, 7.534], [9.944, 7.774, 7.803], [4.888, 6.185, 15.352], [0.182, 3.399, 11.638], [5.924, 9.937, 6.702], [8.842, 2.826, 7.949], [9.936, 9.664, 9.688], [4.935, 7.755, 5.638], [0.576, 4.932, 6.737], [10.242, 9.147, 5.609], [1.279, 7.874, 9.905], [8.488, 10.338, 9.637], [5.774, 2.676, 9.338], [5.98, 1.523, 8.242], [9.238, 7.25, 10.192], [4.331, 8.704, 11.53], [8.859, 4.21, 10.204], [8.264, 8.216, 12.522], [1.67, 0.915, 8.466], [10.326, 1.927, 5.979], [8.086, 10.448, 8.095], [2.036, 4.186, 9.997], [3.037, 7.808, 11.973], [8.553, 1.404, 19.573], [2.935, 1.94, 17.248], [1.569, 4.925, 23.2], [1.5, 10.618, 18.011], [8.574, 6.37, 21.67], [1.815, 3.733, 15.186], [9.375, 9.42, 19.301], [10.454, 7.762, 19.088], [10.389, 6.139, 17.807], [3.307, 9.927, 17.412], [6.817, 2.534, 21.194], [10.275, 2.748, 19.089], [1.562, 2.481, 23.137], [8.493, 6.735, 19.397], [3.318, 3.777, 22.776], [5.292, 3.785, 18.631], [6.819, 3.784, 22.78], [1.363, 3.912, 18.715], [5.072, 10.175, 23.196], [3.245, 3.04, 18.927], [10.316, 7.777, 21.179], [3.364, 7.865, 19.069], [7.087, 9.252, 17.951], [1.648, 9.097, 19.237], [8.648, 10.523, 17.916], [5.348, 10.324, 17.958], [6.822, 10.504, 21.383], [8.575, 10.182, 23.194], [6.82, 2.588, 19.131], [3.322, 5.248, 21.384], [1.702, 6.617, 19.598], [6.552, 7.61, 19.041], [10.319, 10.503, 21.373], [5.036, 1.378, 19.436], [3.317, 2.527, 21.189], [10.411, 1.682, 14.276], [5.072, 1.118, 21.674], [10.322, 9.031, 22.762], [1.57, 1.115, 21.662], [10.311, 2.531, 21.183], [5.153, 10.674, 15.905], [10.344, 1.326, 17.694], [4.982, 9.124, 19.549], [8.57, 2.489, 23.146], [5.072, 6.366, 21.673], [7.216, 4.248, 16.048], [3.323, 9.029, 22.767], [6.832, 7.782, 21.188], [3.326, 7.775, 21.184], [3.324, 10.5, 21.376], [5.066, 4.927, 23.204], [1.448, 10.536, 15.914], [3.461, 8.707, 14.859], [1.572, 7.734, 23.132], [4.972, 8.106, 17.372], [1.479, 5.284, 16.914], [8.557, 5.381, 17.356], [8.582, 7.738, 23.145], [6.821, 5.254, 21.391], [0.959, 6.48, 15.341], [8.57, 1.122, 21.668], [1.571, 6.361, 21.666], [5.36, 4.782, 16.814], [5.065, 2.484, 23.15], [8.523, 3.818, 18.733], [5.077, 7.735, 23.143], [8.571, 4.932, 23.201], [10.321, 5.248, 21.38], [4.906, 6.512, 19.579], [6.827, 9.032, 22.772], [10.317, 3.778, 22.772], [1.573, 10.175, 23.187], [8.771, 10.744, 15.841], [3.203, 2.658, 15.607], [10.286, 7.731, 15.645], [7.272, 5.896, 14.194], [10.397, 8.759, 17.126], [6.913, 1.318, 17.591], [10.307, 9.012, 14.383], [7.224, 0.345, 12.564], [3.998, 7.52, 16.041], [6.857, 1.749, 15.148], [3.341, 4.459, 17.296], [3.174, 1.265, 14.52], [10.116, 4.018, 16.412], [9.552, 4.224, 13.693], [6.7, 6.109, 17.651], [1.689, 1.495, 19.518], [8.746, 6.843, 15.757], [3.418, 10.334, 15.566], [10.542, 3.356, 14.823], [4.826, 3.267, 15.448], [10.36, 10.618, 15.12], [2.714, 7.008, 17.174]]}, "run_times": ["melt and quench of 2 cells with the learned potential PET-MAD, 64 runs (166 atoms): 2,012 to 7,295 s each on 4 vCPUs (AMD EPYC, Intel Xeon).", "r²SCAN relaxation, 128 runs (166 atoms): 103 to 1,021 s each on 16 vCPUs (AMD EPYC, Intel Xeon).", "HSE06 single point, 4 runs (166 atoms): 735 to 802 s each on 16 vCPUs (AMD EPYC, Intel Xeon)."]}